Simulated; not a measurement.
{"formula": "Rb5Cd2Tl11", "space_group": "Amm2", "property": "Bader charges", "method": {"name": "r²SCAN, with Bader's analysis of the density", "program": "our DFT code", "known_error": "In our tests on over 100 crystals, our DFT code's and VASP's mean charges of an element differed by 0.01 e in the median, and by about 0.3 e at most, in perchlorates, where our DFT code's match a calculation with all the electrons."}, "notes": ["Sites are numbered by element in the order of the structure's list, and are given only where an element's atoms differ by 0.05 e or more.", "A Bader charge is not an oxidation state: in a salt it's usually smaller, and in an alloy it also counts how the atoms share the space.", "Our own script averages the atoms' charges, and gives any maximum of the density on a bond between two like atoms of a non-metal or metalloid to those atoms.", "Electrons between the atoms, as in an electride, count as an atom's unless the density has a maximum there.", "The values leave out spin–orbit coupling."], "values": {"mean_charges_e": {"Rb": 0.71, "Cd": -0.04, "Tl": -0.32}, "charges_of_unlike_sites_e": {"Tl1": -0.25, "Tl2": -0.47, "Tl3": -0.34, "Tl4": -0.36, "Tl5": -0.31, "Tl6": -0.28, "Tl7": -0.25}, "mean_basin_volumes_Å3": {"Rb": 35.6, "Cd": 21.9, "Tl": 40.0}}, "structure": {"cell": {"a": 5.694, "b": 17.78, "c": 13.07}, "sites": [["Rb", "2a", 0, 0, 0], ["Rb", "4d", 0, 0.1918, 0.2167], ["Rb", "4e", 0.5, 0.1904, 0.9267], ["Cd", "4c", 0.2504, 0, 0.5694], ["Tl", "2a", 0, 0, 0.3447], ["Tl", "2b", 0.5, 0, 0.194], ["Tl", "2b", 0.5, 0, 0.7983], ["Tl", "4d", 0, 0.0984, 0.747], ["Tl", "4d", 0, 0.1603, 0.4993], ["Tl", "4e", 0.5, 0.1026, 0.3882], ["Tl", "4e", 0.5, 0.1582, 0.6381]], "relaxed_in": "r²SCAN", "starting_structure": "a calculated one from the Materials Project"}, "ground_state": {"method": "r²SCAN", "program": "our DFT code", "energy_above_hull_meV_per_atom": 0, "magnetic_order": "none"}, "run_times": {"this_property": ["Our DFT code, r²SCAN single point with Bader charges (18 atoms, 144 k-points): 37 s on 16 vCPUs (AMD EPYC)."]}}